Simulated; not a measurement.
{"subject": "Segregation of Pd to the coincidence interface of Mo(110) with Ti-terminated TiN(111)", "series": ["Guests at the coincidence interface of Mo(110) with Ti-terminated TiN(111), in which the guest changes", "Pd at the interfaces of Mo (bcc), in which the other material or the faces that meet changes"], "method": "Plane-wave PAW r²SCAN, at a cutoff of 510 eV, with no spin–orbit coupling, zero-point energy or entropy. The periodic cell has 175 sites and one guest for every 0.98 nm² of the interface, 7.7 Å from its images. Its size is fixed, and its second interface, whose atoms are held, is 13.5 Å away across the Mo. The learned potential PET-MAD proposed forms at the interface from 43 starts. r²SCAN relaxed 9 of those forms, mostly the likeliest to be lowest. The perfect crystal, in a cell of 128 sites, was searched likewise. The starts had the guest both on sites and in holes, and an atom that it replaces goes to the perfect crystal. A guest beside a vacancy wasn't tried, and a large one may lie lower there. Nor was it tried on the sites of the TiN or inside that, where it may lie lower. Relaxations ran to 0.015 eV/Å, looser than the program's default, on 4 k-points with a Gaussian smearing of 0.25 eV. Each energy is a single point on 24 k-points, at a smearing of 0.15 eV, with a search for lower electronic states, extrapolated to no smearing. In those the program solves a few k-points and interpolates to the rest, which isn't its default, and the search's trials take a coarser mesh. The other cells' meshes are about as dense. The other methods are such single points on r²SCAN's lowest structures, scaled to their own volume of Mo: PBEsol (480 eV, lengths × 0.9932) and RPBE (480 eV, lengths × 1.008). Neighbours are an element's atoms up to 1.25 times as far as its nearest. A segregation energy is a form's energy less that of the guest's lowest form in the perfect crystal, so a negative one means that the interface binds it. Whether the guest would dissolve or precipitate isn't tested.", "known_errors": "In our tests on 6 cases at interfaces, twice the area moved the lowest segregation energy by 0.04 eV on average (8% of the mean size, and at most 0.11 eV), and the change in the work of separation by 0.07 eV on average (8% of the mean size, and at most 0.18 eV). Harder searches on other potentials found a form over 0.05 eV lower, in the bulk or at the interface, in none of 20 random cases, and on the faces in 4 of 20. None of those tests had a compound wire or SiO2. ", "lab_check": "Too few measurements could be compared to pass or fail our segregation energies at interfaces. Against the only one, a loosely measured enthalpy at Al's interface with Al₂O₃, r²SCAN bound the guest too weakly, by 57% of the measured size.", "clean_interface": {"method": "r²SCAN", "surface_cells_of_wire_and_partner": [14, 13], "angle_between_their_shortest_lattice_vectors_deg": 0.8, "wire_strain_percent": 0, "partner_principal_strains_percent": [0.2, -2.7], "wire_thickness_A": 13.5, "partner_thickness_A": 9.7, "wire_atoms_in_a_full_layer": 14, "wire_atoms_added_at_the_interface": 0, "wires_outer_layers": [{"atoms": 14, "spacing_from_the_partners_first_layer_A": 2.35}], "pairs_across_the_interface": {"Mo-N": {"shortest_A": 3.59}, "Mo-Ti": {"shortest_A": 2.71, "within_3.77_A": {"pairs_per_nm2": 51.9, "mean_A": 3.07}}}, "work_of_separation_J_m2": 5.09, "work_of_parting_one_layer_within_the_wire_J_m2": 6.05, "found_by": "learned potentials' searches over translations and the number of the wire's atoms, with the lowest forms relaxed in r²SCAN. The orientation and termination were chosen, and the interface was kept sharp."}, "in_the_perfect_crystal": [{"form": "in place of Mo", "r²SCAN": {"site_without_the_guest": {"neighbours": "14 Mo at a mean 2.91 Å", "Voronoi_volume_A3": 15.6}, "guest_to_neighbours_A": {"Mo": [2.78, 2.78, 2.78, 2.78, 2.78, 2.78, 2.78, 2.78, 3.1, 3.1, 3.1, 3.1, 3.1, 3.11]}, "guest_Voronoi_volume_A3": 16.1, "largest_move_of_the_host_A": 0.05, "guest_Bader_charge_e": -0.88, "guest_Hirshfeld_moment_muB": 0.0}, "PBEsol": {"guest_Hirshfeld_moment_muB": 0.0}, "RPBE": {"guest_Hirshfeld_moment_muB": 0.0}}], "at_the_interface": [{"form": "in place of Mo, 1.2 Å from the plane", "such_places_per_nm2": 1.02, "r²SCAN": {"site_without_the_guest": {"neighbours": "10 Mo at a mean 2.89 Å, 3 Ti at a mean 2.97 Å and 3 N at a mean 4.15 Å", "Voronoi_volume_A3": 16.2}, "guest_to_neighbours_A": {"Ti": [2.65, 2.94, 3.04], "Mo": [2.74, 2.76, 2.78, 2.79, 2.84, 2.85, 3.09, 3.15, 3.15, 3.19], "N": [3.46, 4.26]}, "guest_Voronoi_volume_A3": 16.6, "largest_move_of_the_host_A": 0.11, "guest_Bader_charge_e": -1.14, "guest_Hirshfeld_moment_muB": 0.0, "segregation_energy_eV": -0.76}, "PBEsol": {"guest_Hirshfeld_moment_muB": 0.0}, "RPBE": {"guest_Hirshfeld_moment_muB": 0.0}}, {"form": "in place of Mo, 1.2 Å from the plane", "such_places_per_nm2": 1.02, "r²SCAN": {"site_without_the_guest": {"neighbours": "10 Mo at a mean 2.90 Å, 3 Ti at a mean 2.98 Å and 3 N at a mean 4.08 Å", "Voronoi_volume_A3": 16.4}, "guest_to_neighbours_A": {"Ti": [2.65, 2.85, 3.16], "Mo": [2.75, 2.77, 2.78, 2.81, 2.84, 2.85, 3.12, 3.16, 3.17, 3.19], "N": [3.46, 4.18]}, "guest_Voronoi_volume_A3": 16.7, "largest_move_of_the_host_A": 0.14, "guest_Bader_charge_e": -1.15, "guest_Hirshfeld_moment_muB": 0.0, "segregation_energy_eV": -0.75}}, {"form": "in place of Mo, 1.2 Å from the plane", "such_places_per_nm2": 1.02, "r²SCAN": {"site_without_the_guest": {"neighbours": "10 Mo at a mean 2.89 Å and 3 Ti at a mean 2.92 Å", "Voronoi_volume_A3": 16.2}, "guest_to_neighbours_A": {"Ti": [2.65, 2.89, 2.93], "Mo": [2.76, 2.8, 2.81, 2.81, 2.84, 2.86, 3.03, 3.1, 3.17, 3.21]}, "guest_Voronoi_volume_A3": 16.5, "largest_move_of_the_host_A": 0.11, "guest_Bader_charge_e": -1.21, "guest_Hirshfeld_moment_muB": 0.0, "segregation_energy_eV": -0.75}}, {"form": "in place of Mo, 1.2 Å from the plane", "such_places_per_nm2": 1.02, "r²SCAN": {"site_without_the_guest": {"neighbours": "10 Mo at a mean 2.89 Å and 3 Ti at a mean 2.92 Å", "Voronoi_volume_A3": 16.1}, "guest_to_neighbours_A": {"Ti": [2.65, 2.85, 2.96], "Mo": [2.75, 2.79, 2.81, 2.82, 2.83, 2.86, 3.01, 3.07, 3.18, 3.19]}, "guest_Voronoi_volume_A3": 16.4, "largest_move_of_the_host_A": 0.09, "guest_Bader_charge_e": -1.22, "guest_Hirshfeld_moment_muB": 0.0, "segregation_energy_eV": -0.74}}, {"form": "in place of Mo, 1.2 Å from the plane", "such_places_per_nm2": 1.02, "r²SCAN": {"site_without_the_guest": {"neighbours": "10 Mo at a mean 2.89 Å, 3 Ti at a mean 2.96 Å and 3 N at a mean 4.14 Å", "Voronoi_volume_A3": 16.1}, "guest_to_neighbours_A": {"Ti": [2.65, 2.95, 3.02], "Mo": [2.74, 2.76, 2.79, 2.79, 2.84, 2.84, 3.07, 3.15, 3.15, 3.17], "N": [3.46]}, "guest_Voronoi_volume_A3": 16.5, "largest_move_of_the_host_A": 0.09, "guest_Bader_charge_e": -1.14, "guest_Hirshfeld_moment_muB": 0.0, "segregation_energy_eV": -0.73}}, {"form": "in place of Mo, 1.2 Å from the plane", "such_places_per_nm2": 1.02, "r²SCAN": {"site_without_the_guest": {"neighbours": "10 Mo at a mean 2.90 Å and 3 Ti at a mean 2.94 Å", "Voronoi_volume_A3": 16.3}, "guest_to_neighbours_A": {"Ti": [2.66, 2.82, 3.03], "Mo": [2.78, 2.8, 2.8, 2.81, 2.83, 2.87, 3.05, 3.13, 3.15, 3.22], "N": [3.64, 3.87, 3.96]}, "guest_Voronoi_volume_A3": 16.6, "largest_move_of_the_host_A": 0.14, "guest_Bader_charge_e": -1.2, "guest_Hirshfeld_moment_muB": 0.0, "segregation_energy_eV": -0.72}}, {"form": "in place of Mo, 1.2 Å from the plane (the roomiest site)", "such_places_per_nm2": 1.02, "r²SCAN": {"site_without_the_guest": {"neighbours": "10 Mo at a mean 2.91 Å, 3 Ti at a mean 2.97 Å and 3 N at a mean 3.97 Å", "Voronoi_volume_A3": 16.5}, "guest_to_neighbours_A": {"Ti": [2.69, 2.74, 3.2], "Mo": [2.8, 2.81, 2.81, 2.82, 2.82, 2.87, 3.09, 3.15, 3.15, 3.23], "N": [3.56, 3.99, 4.0]}, "guest_Voronoi_volume_A3": 16.8, "largest_move_of_the_host_A": 0.13, "guest_Bader_charge_e": -1.18, "guest_Hirshfeld_moment_muB": 0.0, "segregation_energy_eV": -0.69}}, {"form": "in place of Mo, 3.4 Å from the plane (the tightest site)", "such_places_per_nm2": 1.02, "r²SCAN": {"site_without_the_guest": {"neighbours": "14 Mo at a mean 2.90 Å", "Voronoi_volume_A3": 15.5}, "guest_to_neighbours_A": {"Mo": [2.74, 2.76, 2.76, 2.77, 2.78, 2.79, 2.79, 2.8, 3.06, 3.06, 3.07, 3.08, 3.12, 3.14]}, "guest_Voronoi_volume_A3": 16.0, "largest_move_of_the_host_A": 0.18, "guest_Bader_charge_e": -0.88, "guest_Hirshfeld_moment_muB": 0.0, "segregation_energy_eV": 0.04}}], "lowest_form": {"segregation_energy_eV": {"r²SCAN": -0.76, "PBEsol": -0.74, "RPBE": -0.73}, "agreement": "The methods agree on the sign. In r²SCAN, PBEsol and RPBE the interface binds the guest. They span 0.03 eV, or 4% of the largest."}, "cohesion": {"method": "The cell is parted between its two materials by 13 Å of vacuum, with a dipole correction, and relaxed. The change in the work of separation is the guest's energy on the faces less that in its lowest form at the interface (Rice and Wang's measure), so a positive one strengthens it and a negative one embrittles it. This is ideal brittle parting, with no plasticity, and it matters only as far as the guest gathers there. r²SCAN relaxed 4 forms on the faces, all but one from the potential. The two materials stay joined at the cell's second interface.", "lab_check": "This sort missed its lab check, of the sign of a guest's effect on adhesion. With the guest in the lowest form that counted on either face, r²SCAN (in some cases r²SCAN+rVV10) had the right sign in 12 of 13 cases where it lowers a measured adhesion, and in 6 of 11 where it raises one (3 of 11 before we found values on oxides' faces unsound, and stopped counting them). With the guest kept on the wire's face those were 9 of 13 and 9 of 11. Most of the measurements are loose, and a bare face can be far more reactive than a real one.", "doubts": ["Some of these results are doubtful; see the notes after them."], "with_the_guest_on_the_face_of_the_wire": {"form": "added, 2.0 Å beyond the outermost plane of the face of Mo", "r²SCAN": {"guest_to_neighbours_A": {"Mo": [2.55, 2.55, 2.92, 2.92]}, "largest_move_of_the_host_A": 0.09, "guest_Bader_charge_e": -0.57, "guest_Hirshfeld_moment_muB": 0.0, "change_in_work_function_eV": -0.2, "segregation_energy_eV": -1.37}, "PBEsol": {"guest_Hirshfeld_moment_muB": 0.0}, "RPBE": {"guest_Hirshfeld_moment_muB": 0.0}, "change_in_work_of_separation_eV_per_guest": {"r²SCAN": -0.61, "PBEsol": -0.46, "RPBE": -0.76}, "at_this_coverage": {"r²SCAN": {"J_m2": -0.1, "percent_of_the_clean_work": -2.0}}, "agreement": "The methods agree on the sign. In r²SCAN, PBEsol and RPBE it lowers the work of this parting, which isn't the easiest. They span 0.30 eV, or 39% of the largest.", "on_another_form": "In PBEsol the change is that of another of r²SCAN's forms there, which lies lower in that method."}, "with_the_guest_on_the_face_of_the_other_material": {"form": "added, 1.9 Å beyond the outermost plane of the face of TiN", "r²SCAN": {"guest_to_neighbours_A": {"Ti": [2.54, 2.55, 2.57], "N": [3.1]}, "largest_move_of_the_host_A": 0.05, "guest_Bader_charge_e": -0.98, "guest_Hirshfeld_moment_muB": 0.25, "change_in_work_function_eV": -0.22, "segregation_energy_eV": -1.58}, "PBEsol": {"guest_Hirshfeld_moment_muB": 0.06}, "RPBE": {"guest_Hirshfeld_moment_muB": 0.18}, "change_in_work_of_separation_eV_per_guest": {"r²SCAN": -0.82, "PBEsol": -0.59, "RPBE": -0.98}, "at_this_coverage": {"r²SCAN": {"J_m2": -0.13, "percent_of_the_clean_work": -2.6}}, "agreement": "The methods agree on the sign. In r²SCAN, PBEsol and RPBE it lowers the work of separation of the interface. They span 0.39 eV, or 40% of the largest."}, "notes_on_the_results": {"doubts": ["In r²SCAN, PBEsol and RPBE, on the faces, the cell without the guest is magnetic, and the guest can change its moments."]}}, "structure": {"about": "The lowest form at the interface, relaxed in r²SCAN, in Å, from the guest outwards. The interface is normal to z.", "cell": [[7.276, 2.573, 0.0], [-1.819, 12.863, 0.0], [1.408, 1.398, 23.122]], "atoms": "Pd 0.00 0.00 0.00; Ti 0.19 -1.34 2.28; Mo -0.91 2.59 -0.08; Mo -2.75 -0.02 -0.10; Mo 2.78 -0.04 -0.09; Mo 0.90 1.25 -2.33; Mo -0.95 -1.36 -2.31; Mo 0.85 -2.72 -0.07; Ti -1.42 1.26 2.24; Ti 1.55 1.25 2.30; Mo 1.82 2.50 -0.07; Mo -1.82 1.22 -2.26; Mo 1.75 -1.32 -2.27; Mo -1.85 -2.60 -0.07; N 0.11 0.40 3.44; Ti -2.80 -1.33 2.30; Ti 3.17 -1.31 2.30; N -1.25 -2.15 3.46; N 1.70 -2.15 3.46; Mo -3.64 2.51 -0.05; Mo -0.04 3.80 -2.27; Mo 3.55 -2.65 -0.07; Ti 0.05 3.84 2.26; N -2.82 0.40 3.47; Mo -0.04 -0.06 -4.52; Mo -3.67 -1.35 -2.29; Mo -0.06 -3.92 -2.29; Ti -1.13 -3.87 2.29; N 3.06 0.41 3.48; N -1.40 2.98 3.46; N 1.53 2.97 3.47; Ti 1.84 -3.87 2.29; Ti -1.31 -0.44 4.66; Ti 1.63 -0.45 4.67; Ti 0.08 2.12 4.66; Mo 0.88 5.08 -0.05; Mo 2.70 3.80 -2.27; Mo -2.78 3.79 -2.27; Mo -0.95 2.51 -4.51; Mo 2.68 -0.06 -4.52; Mo 2.67 -3.93 -2.29; Mo -2.77 -0.07 -4.51; Mo 0.87 -2.63 -4.51; Ti -2.85 3.84 2.26; Mo -2.78 -3.92 -2.31; Ti 2.95 3.84 2.27; Mo -1.02 -5.25 -0.08; Mo -1.89 5.07 -0.05; Mo 1.78 2.51 -4.52; Mo 1.72 -5.25 -0.07; Mo -1.87 -2.64 -4.53; Ti 0.25 -3.01 4.68; N 0.35 -4.71 3.45; Ti -2.85 2.12 4.66; Ti 3.02 2.12 4.67; N 0.17 -1.30 5.93; Ti -2.70 -3.01 4.68; N -1.36 1.27 5.93; N 1.57 1.27 5.93; Mo -3.67 2.50 -4.49; Mo 3.58 -2.63 -4.50; N -2.61 -4.72 3.46; Ti 3.20 -3.00 4.67; N 0.04 5.56 3.46; N -2.77 -1.30 5.94; N 3.29 -4.71 3.45; Ti -1.43 4.71 4.66; Ti 1.49 4.70 4.66; N 3.12 -1.30 5.93; Mo 0.86 5.08 -4.50; Ti 0.44 -6.44 2.27; Mo 0.86 1.22 -6.75; Mo 0.86 -6.50 -2.27; Mo -0.95 -1.35 -6.75; Mo -0.95 -5.21 -4.51; Ti 1.53 6.42 2.27; Mo 1.77 6.36 -2.27; Mo -1.87 5.08 -4.50; N 0.07 3.84 5.93; Mo -1.87 1.22 -6.75; Mo 1.77 -5.21 -4.50; Mo 1.78 -1.35 -6.75; Mo -1.88 -6.50 -2.28; N -2.88 5.57 3.46; N -1.20 -3.88 5.93; N 2.96 5.56 3.47; Ti 0.14 0.40 7.19; Ti -2.49 -6.44 2.27; N 1.75 -3.88 5.93; Ti -1.13 -5.57 4.67; Ti 1.80 -5.58 4.67; N -2.86 3.84 5.92; Ti -1.27 -2.18 7.19; N 2.99 3.84 5.93; Ti 1.67 -2.18 7.19; Ti -2.79 0.40 7.19; Mo -0.05 3.79 -6.74; Mo -0.05 -3.92 -6.74; Mo -3.68 -1.36 -6.76; Ti 3.07 0.39 7.19; Ti -1.36 2.99 7.19; Ti 1.56 2.98 7.19; Mo 2.63 7.63 -0.06; Mo 2.68 3.79 -6.75; Mo -2.77 3.79 -6.74; Mo 2.68 -3.92 -6.74; Mo -2.77 -3.93 -6.75; N 4.70 -3.88 5.92; N -1.34 -0.46 8.40; N 1.59 -0.47 8.40; Ti 0.29 -4.74 7.18; N 0.10 2.13 8.39; Ti 4.61 -2.18 7.18; N -1.45 6.41 5.92; N 1.48 6.41 5.92; N 0.20 -3.04 8.41; Mo -0.05 -0.07 -8.99; Ti 0.04 5.56 7.19; N -2.82 2.13 8.39; Ti 2.92 7.28 4.67; N 3.02 2.12 8.39; Ti 3.24 -4.74 7.18; N -2.75 -3.04 8.41; Mo -0.97 2.49 -8.98; Mo 2.69 -0.06 -8.99; Mo 0.87 -6.50 -6.73; Mo 0.88 -2.64 -8.98; Mo -2.78 -0.07 -8.99; Mo -2.78 -7.78 -4.51; Mo 1.78 6.36 -6.73; N 3.16 -3.03 8.40; Mo 1.76 2.50 -8.98; Ti -2.91 5.56 7.19; Mo -1.87 -6.50 -6.73; Mo -1.86 -2.64 -8.98; Ti 2.98 5.56 7.19; Ti 0.09 -1.31 9.59; N -1.39 4.71 8.39; N 1.54 4.71 8.39; Ti -1.36 1.27 9.59; Ti 1.53 1.26 9.59; Mo -3.70 2.49 -8.96; Ti -2.84 -1.31 9.59; Ti 3.03 -1.31 9.58; N -1.15 -5.60 8.39; N 1.81 -5.59 8.39; Mo 0.85 5.07 -8.95; Ti 0.11 3.85 9.59; Mo -0.94 -5.22 -8.95; Ti -1.29 -3.88 9.57; Mo -1.88 5.07 -8.94; Ti 1.69 -3.87 9.56; Mo 1.78 -5.22 -8.94; Ti -2.81 3.86 9.58; Ti 3.02 3.85 9.59; Mo -3.67 -5.22 -8.96; Mo 0.83 1.20 -11.21; Ti 4.67 -3.86 9.56; Mo -0.92 -1.34 -11.20; Mo 1.83 -1.33 -11.19; Mo -1.93 1.19 -11.21; N 2.94 7.28 8.39; Ti -1.44 6.44 9.56; Ti 1.52 6.44 9.57; Mo -0.13 3.75 -11.17; Mo 0.02 -3.90 -11.18; Mo -3.68 -1.35 -11.21; Mo -2.83 3.75 -11.16; Mo -2.71 -3.89 -11.18; Mo 2.74 -3.91 -11.19; Mo -2.78 -7.79 -8.94; Mo -4.68 1.18 -11.19; Mo 1.76 6.33 -11.16; Mo 0.89 -6.51 -11.18; Mo -1.82 -6.50 -11.19"}, "run_times": ["relaxations with the learned potential PET-MAD, which propose the guest's sites, 3 runs (128 to 175 atoms): 90 to 163 s each on 16 vCPUs (AMD EPYC, Intel Xeon).", "r²SCAN relaxation, 15 runs (128 to 175 atoms): 151 to 3,149 s each on 8 vCPUs (AMD EPYC, AMD EPYC 9755, Intel Xeon).", "r²SCAN single point, with a search for lower electronic states, in the DFT code, 3 runs (128 to 175 atoms): 35 to 68 s each on one H200.", "r²SCAN single point, with a search for lower electronic states, in the DFT code, 5 runs (128 to 176 atoms): 38 to 108 s each on one H100.", "PBEsol stresses of the perfect crystal, for its lattice, in the DFT code (1 atoms): 5 s on 16 vCPUs (AMD EPYC).", "PBEsol single point, with a search for lower electronic states, in the DFT code, 7 runs (128 to 176 atoms): 28 to 56 s each on one H100.", "PBEsol single point, with a search for lower electronic states, in the DFT code (128 atoms): 269 s on 16 vCPUs (AMD EPYC).", "RPBE stresses of the perfect crystal, for its lattice, in the DFT code (1 atoms): 4 s on 16 vCPUs (AMD EPYC).", "RPBE single point, with a search for lower electronic states, in the DFT code, 6 runs (128 to 176 atoms): 20 to 46 s each on one H100.", "RPBE single point, with a search for lower electronic states, in the DFT code (128 atoms): 164 s on 16 vCPUs (AMD EPYC).", "r²SCAN single point, with a search for lower electronic states, in the DFT code, 8 runs (175 atoms): 1,042 to 1,997 s each on 16 vCPUs (AMD EPYC, Intel Xeon).", "r²SCAN relaxation (175 atoms): 43 s on one H200.", "r²SCAN relaxation, 4 runs (175 to 176 atoms): 34 to 49 s each on one H100.", "r²SCAN relaxation, in which at least one calculation stopped for want of memory: 563 s on 16 vCPUs (AMD EPYC).", "r²SCAN relaxation (175 atoms): 629 s on 32 vCPUs (AMD EPYC).", "RPBE single point, with a search for lower electronic states, in the DFT code (175 atoms): 37 s on one H200."]}